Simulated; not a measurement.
{"formula": "C28H24Cu2N6O12", "space_group": "P-1", "property": "effective masses", "method": {"name": "r²SCAN+rVV10 without spin–orbit coupling or phonons, as the bare bands' conductivity masses, averaged over each edge's carriers at 300 K", "program": "The DFT code and BoltzTraP2 26.3.1"}, "notes": ["A carrier's mass is the harmonic mean over directions.", "The distance to the next band is the least at one k-point, among the states within 0.1 eV of the edge.", "The moments are held in their order, which a real crystal may have lost at 300 K. Another order, even of nearly the same energy, can halve or double a heavy mass.", "Values are capped at 50 mₑ. A heavier mass is only rough, and the interpolation's noise can make it far too light.", "Coordinates of k are in the reciprocal axes of the conventional cell.", "The remaining notes are on the crystal's structure and ground state.", "Without a U, the gap in r²SCAN+rVV10 of a compound with moments on an open d shell can be several times too narrow.", "r²SCAN+rVV10 can choose the wrong magnetic order, or give one to a crystal that really has none."], "caution": "Some of these results are doubtful; see the notes after them.", "structure": {"cell": {"a": 6.66, "b": 10.282, "c": 10.766, "alpha": 69.32, "beta": 80.74, "gamma": 76.44}, "sites": [["N", "2i", 0.0272, 0.1984, 0.2392], ["N", "2i", 0.2304, 0.5832, 0.1889], ["N", "2i", 0.4231, 0.3295, 0.3262], ["H", "2i", 0.0043, 0.076, 0.8942], ["H", "2i", 0.0035, 0.8779, 0.3473], ["H", "2i", 0.0756, 0.6923, 0.5747], ["H", "2i", 0.1351, 0.7308, 0.0104], ["H", "2i", 0.1805, 0.57, 0.9085], ["H", "2i", 0.237, 0.4496, 0.7054], ["H", "2i", 0.3201, 0.4145, 0.9196], ["H", "2i", 0.361, 0.0098, 0.8945], ["H", "2i", 0.3755, 0.9506, 0.4239], ["H", "2i", 0.3756, 0.983, 0.136], ["H", "2i", 0.4048, 0.8643, 0.6707], ["H", "2i", 0.4423, 0.2084, 0.7083], ["Cu", "2i", 0.3526, 0.4123, 0.1372], ["C", "2i", 0.0611, 0.82, 0.17], ["C", "2i", 0.0649, 0.7942, 0.3042], ["C", "2i", 0.1418, 0.7112, 0.1155], ["C", "2i", 0.1508, 0.6574, 0.3847], ["C", "2i", 0.1511, 0.6154, 0.5259], ["C", "2i", 0.2373, 0.5566, 0.3207], ["C", "2i", 0.2396, 0.4817, 0.5979], ["C", "2i", 0.3351, 0.4183, 0.3954], ["C", "2i", 0.3373, 0.3796, 0.5342], ["C", "2i", 0.4349, 0.1852, 0.0242], ["C", "2i", 0.4385, 0.2415, 0.6011], ["C", "2i", 0.4643, 0.8462, 0.4715], ["C", "2i", 0.4761, 0.7986, 0.6097], ["C", "2i", 0.4934, 0.026, 0.0583], ["O", "2i", 0.0141, 0.3333, 0.1887], ["O", "2i", 0.0318, 0.8652, 0.823], ["O", "2i", 0.0979, 0.1353, 0.3491], ["O", "2i", 0.307, 0.5025, 0.9454], ["O", "2i", 0.3653, 0.2615, 0.9149], ["O", "2i", 0.4615, 0.2298, 0.1158]], "relaxed_in": "r²SCAN+rVV10", "starting_structure": "a measured one from the Crystallography Open Database"}, "values": {"electron_mass_mₑ": "over 50", "electron_masses_by_direction_mₑ": {"along c": 43, "at 8° from the normal to the bc plane": "over 50", "at 19° from the normal to the ac plane": "over 50"}, "electron_density_of_states_mass_mₑ": 19, "effective_density_of_conduction_states_at_300_K_per_cm3": 2e+21, "conduction_bottom_at": "zone-boundary point k = (0.5, 0.5, 0.5)", "distance_to_the_next_conduction_band_of_its_spin_eV": 0.44, "hole_mass_mₑ": 16, "hole_masses_by_direction_mₑ": {"at 16° from [1−10]": 12, "at 21° from [101]": 14, "at 12° from [11−1]": 26}, "hole_density_of_states_mass_mₑ": 8.0, "effective_density_of_valence_states_at_300_K_per_cm3": 5.7e+20, "valence_top_at": "zone-boundary point k = (0, 0.5, 0)", "distance_to_the_next_valence_band_of_its_spin_eV": 0.06}, "ground_state": {"method": "r²SCAN+rVV10", "program": "dft", "energy_above_hull_meV_per_atom": 300, "magnetic_order": "antiferromagnetic", "kind_of_order_is_decided_in_this_method": false}, "notes_on_the_results": {"notes": ["Electrons, whose edge lies at the zone-boundary point k = (0.5, 0.5, 0.5): 43.2 mₑ along c, 2000 at 8° from the normal to the bc plane and 4700 at 19° from the normal to the ac plane, with a harmonic mean of 130. Their density-of-states mass, with all bands and valleys, is 18.5 mₑ. At the edge's own wavevector, the next band of its spin lies 0.45 eV higher. Among the states within 0.1 eV of the edge, that vertical distance falls to about 0.44 eV.", "HSE06 puts the conduction bottom at zone-boundary point k = (0.5, 0.5, 0), so the electrons' masses may differ from these.", "The gap of these bands, 1.85 eV, is well under HSE06's, 3.38, but HSE06 can overstate the gaps of such compounds, so either may be the nearer.", "The remaining notes are on the crystal's structure and ground state.", "Its volume ends 5% smaller than in the measured structure from which it began. The calculation leaves out thermal and zero-point expansion.", "The magnetic order is undecided, since the lowest states are too close to rank with confidence.", "The gap depends on the order: in r²SCAN+rVV10 and on the same k-points, another state, with a net moment of 1.0 μB per formula unit, has a gap that is 0.07 eV narrower."], "on_the_method": {"known_error": "We have no test on magnets or on crystals of molecules or on bands as narrow as its electrons' and holes', whose masses depend strongly on the functional, and whose real carriers often hop as small polarons."}}, "run_times": {"this_property": ["r²SCAN+rVV10 single point with band energies, 5 runs (72 atoms, 72 k-points, spin-polarised): from 2.9 min (bands at 1 k-point) to 15 min (bands at 320 k-points) on 16 vCPUs (Intel Xeon), summing to 45 min.", "BoltzTraP2, band interpolation and Boltzmann transport (72 atoms, 14 bands, 169 irreducible k-points): 3 s on 4 vCPUs (AMD EPYC).", "Together these used 12 vCPU-hours."]}}